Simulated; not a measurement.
{"formula": "Ni11Ge2Te4", "space_group": "P4mm", "property": "magnetocrystalline anisotropy and orbital moments", "method": {"name": "r²SCAN with spin–orbit coupling, in the projected form, by second variation, summed by tetrahedra, without the spins' canting", "program": "dft", "known_error": "On 20 ferromagnetic metals in our tests, given their measured structures and orders, it had the measured easy direction for 16 and the anisotropy constant within a factor of two for 10, but another order can reverse its sign. r²SCAN has no unique form for spins that can tilt. On 60 random magnets with small cells, in the DFT code but with smearing, older PAW data and coarser k-meshes, the spin–orbit part in its multicollinear form, which we trust less, differed from the projected form's by a median of 21%, and had the other sign for 6."}, "notes": ["The anisotropy is for 0 K, and includes the dipolar energy. We haven't tested the orbital moments against measurements."], "caution": "The crystal's structure or ground state is in some doubt; see the notes after the results.", "values": {"anisotropy_constant_MJ_per_m3": -0.014, "anisotropy_energy_meV_per_magnetic_atom": -0.0037, "easy_plane_at_right_angles_to": "c", "direction_is_clear_of_the_k_point_error": false, "orbital_moments_μB": {"spins along c": {"Ni1": 0.007, "Ni3": 0.003, "Ni4": 0.012, "Ni5": 0.005, "Ni6": 0.014, "Ni7": 0.018, "Te4": 0.002}, "spins along a": {"Ni1": 0.005, "Ni3": 0.003, "Ni4": 0.008, "Ni5": 0.004, "Ni6": 0.01, "Ni7": 0.013, "Te4": 0.001}}}, "structure": {"cell": {"a": 3.672, "c": 18.973}, "sites": [["Ni", "1a", 0, 0, 0], ["Ni", "1a", 0, 0, 0.3057], ["Ni", "1b", 0.5, 0.5, 0.4966], ["Ni", "2c", 0.5, 0, 0.0869], ["Ni", "2c", 0.5, 0, 0.409], ["Ni", "2c", 0.5, 0, 0.5834], ["Ni", "2c", 0.5, 0, 0.9133], ["Ge", "1a", 0, 0, 0.4954], ["Ge", "1b", 0.5, 0.5, 0.0001], ["Te", "1a", 0, 0, 0.174], ["Te", "1a", 0, 0, 0.8249], ["Te", "1b", 0.5, 0.5, 0.3152], ["Te", "1b", 0.5, 0.5, 0.6719]], "relaxed_in": "r²SCAN+rVV10", "starting_structure": "a calculated one from the Materials Project"}, "ground_state": {"method": "r²SCAN+rVV10", "program": "dft", "energy_above_hull_meV_per_atom": 22, "magnetic_order": "ferrimagnetic", "kind_of_order_is_decided_in_this_method": false}, "notes_on_the_results": {"notes": ["In the calculated order, spins are parallel out to 6.15 Å, and opposed in all of the Ni6–Ni7 pairs at 6.26 Å and in none of the Ni4–Ni7 pairs at 6.67 Å. An element's sites are numbered as they come in the structure. The real crystal's pattern can be another.", "Spin–orbit coupling is added to the collinear state by second variation. In r²SCAN the spin moments within atomic spheres are Ni1 −0.05, Ni3 0.03, Ni4 0.11, Ni5 0.06, Ni6 −0.14, Ni7 0.18 μB.", "The spins come out lying in the plane at right angles to c. Along c they cost 0.0037 meV per magnetic atom more, so K = −0.0139 MJ/m³, to within about 0.0093 from the k-points and how they are summed. K is too near its error, so which direction is easier isn't settled.", "In meV per magnetic atom, the energy along a less that along c is made of +0.0016 from spin–orbit coupling in second variation with smearing, −0.0049 from removing the smearing and −0.0003 from the dipolar fields between the atoms (without a sample's shape). Half the change in each element's spin–orbit energy is Ni +0.0047, Ge −0.0001, Te −0.0028. That splits what two elements cause together equally between them, and would add up to the first part if second order were exact. The shares leave out what removing the smearing adds, so they are at best a rough guide to which element causes the anisotropy.", "Orbital moments are means over a site's atoms, projected on orthogonalised (Löwdin) atomic orbitals, in second variation, and positive where parallel to the atom's spin.", "The dipolar part is summed over the spin density of the run without spin–orbit coupling. It leaves out each atom's field on itself, taking an atom to be all the points that lie nearest to it.", "In its projected form, r²SCAN sees the spin density only along the direction that is being tested, so a tilt of the spins away from that direction has no exchange field. Symmetry lets the spins cant when they lie along some of these directions. The projected form leaves out the energy of that canting, which can exceed the whole anisotropy, and reverse its sign.", "The finest k-mesh has 1,296 points. The directions' energies are summed on it by tetrahedra, which have no smearing but converge more slowly with the k-mesh. The density, the spin and orbital moments and the elements' shares have a Gaussian smearing of 0.1 eV. The PAW data and the cutoff, of 528 eV, are the defaults of the DFT code.", "The remaining notes are on the crystal's structure and ground state.", "The magnetic order is undecided, since the lowest states are too close to rank with confidence. DFT often gives a metal weak moments that the real one lacks, so this one's may not be real."]}, "run_times": {"this_property": ["r²SCAN single point (17 atoms, 162 k-points, spin-polarised): 2.1 min on 8 vCPUs (Intel Xeon).", "NumPy and SciPy, dipolar sum over the spin density: 14 s on 8 vCPUs (Intel Xeon).", "r²SCAN single point with force-theorem magnetic anisotropy, continued from the converged state, 2 runs (17 atoms, 162 k-points, spin-polarised): 2.5 min and 13 min (1,296-point k-mesh for the non-self-consistent bands) on 8 vCPUs (Intel Xeon).", "Together these used 2.3 vCPU-hours."]}}